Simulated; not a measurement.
{"fragment": "NH3", "formula": "H3N", "covered_by": "Cl*, 6 in the cell, or 5.3 a nm²", "face": "Mo(110)", "about": "Part of a network of reactions for the thermal atomic layer deposition of Mo on itself. The slab was cut from the crystal at rev-vdW-DF2's lattice (a = 3.149 Å), and is 6.7 Å thick, with its lowest 50% of atoms held. In rev-vdW-DF2's tests of this slab with Cl, CO and an adatom, a finer k-mesh than the energies' moved an energy of adsorption by up to 0.03 eV (1.5%), a wider cell (where the site was the same) by 0.02 eV (0.8%), and more held layers by 0.02 eV (0.9%), where the percentages are of those energies' mean size. ", "method": "Plane-wave PAW DFT in our DFT code. rev-vdW-DF2 made the structures and vibrations, from starts that learned potentials proposed, and r²SCAN+rVV10, optB88-vdW and RPBE are single points on those structures. optB88-vdW is close kin to rev-vdW-DF2, so their agreement shows little. RPBE has no dispersion, so it binds large fragments too weakly, to the slab and to each other. A star marks what is adsorbed. Energies are electronic, with no zero-point energy unless they say so. PET-MAD ran with D3 dispersion. The slab is Mo64, with its lowest 32 atoms held, in a cell of 1.12 nm² by 22.5 Å, with a dipole correction. Its k-mesh is 2×2 shifted for structures and 3×3 for energies, which are extrapolated from a Gaussian smearing of 0.2 eV. Each energy had a search for lower electronic states. rev-vdW-DF2's also tested for a magnet, and the other methods have spin only where it found one. In a bond or a structure the slab's atoms are marked (s) and the layer's (l), and z is from the slab's highest atom under the layer alone. Atoms count as bonded within 1.22 times the sum of their covalent radii plus 0.1 Å, and hollows of different stacking aren't told apart. Wavenumbers are with the slab held still, so by the reduced mass the stretch of a bond to one of its atoms is too low, by up to about half where that atom is much the lighter. The layer is held still too, so the stretch of a heavy atom's bond to one of its light atoms can be several times too low. The layer's copies are spectators, and whatever the equation names is added to them. Every structure has that same count, which stay whole on the slab but are arranged anew, and its energy is taken against the layer alone, as its own search arranged it, which needn't be the lowest way. What is added can squeeze the spectators into the rest of a small cell, which can cost more than on a wide face at this coverage. Only a metal atom that is added, bare or in a complex, may bond to spectators, and not if one of its ligands is their like. Any other bond to one counts as another species, and so as another step. Whether such a layer would form, or last at a process's temperature, isn't tested here.", "the_layer_alone_in_rev-vdW-DF2": {"copies_by_their_bonds": {"Cl to 3 Mo": 6}}, "known_errors": ["Against 9 binding energies of H, O and small molecules on Ru, Rh and Ir, derived from measurements, the mean absolute error was 0.33 eV (29% of the mean size) in rev-vdW-DF2, 0.49 (43%) in r²SCAN+rVV10, 0.33 (29%) in optB88-vdW and 0.29 (25%) in RPBE. In rev-vdW-DF2, all of them were too strong. RPBE's error is mostly that of NH₃ and two alkanes, which it binds too weakly or not at all. In rev-vdW-DF2, 7 differences between them of over 0.2 eV (0.61 on average) were 25% off, and 100% had the right sign. So rev-vdW-DF2 missed our pass mark (0.2 eV and 25%, with differences under 50% off and 85% right in sign). Trends between faces are barely tested. No measured case had a halogen, a precursor or a large ligand, or was on Mo or a compound.", "That check is of clean faces. Among spectators only two values were checked, water's binding among O on Ru and CO's barrier to burning among O on Rh (with 0.44 of a layer, against the measured 0.5), and the mean absolute error was 0.18 eV (20% of the mean size) in rev-vdW-DF2, 0.33 (37%) in r²SCAN+rVV10, 0.18 (21%) in optB88-vdW and 0.27 (30%) in RPBE. These are too few for a pass.", "A lower arrangement may exist. A fragment that is no step's reactant has seldom had such a start.", "Of 161 random states and tops on covered faces, a search twice as long from another seed found one lower by over 0.1 eV for 29 (18%), by 1.12 eV at most, and only a higher one for 25. It found one for 1 of the 2 that had none.", "In 14 random cases with no spin in the narrower cells, VASP's r²SCAN+rVV10 gave the saddles' heights over their two ends within 0.008 eV of this program's on average (1.0% of their mean size), and 0.04 eV at worst."], "search": "The learned potential PET-MAD relaxed 56 starts, and then 32 changes to the lowest. Another learned potential relaxed the lowest again. DFT relaxed 4 of the proposed structures.", "reaction": "NH3(g) → NH3*", "its_energy_eV": {"covered": {"rev-vdW-DF2": -0.93, "r²SCAN+rVV10": -1.04, "optB88-vdW": -0.96, "RPBE": -0.33, "range": "0.71 eV, 87% of their mean size (0.11 eV without RPBE)", "signs": "agree"}, "clean": {"rev-vdW-DF2": -1.12, "r²SCAN+rVV10": -1.21, "optB88-vdW": -1.12, "RPBE": -0.67}}, "rise_from_the_clean_face_eV": {"rev-vdW-DF2": 0.19, "r²SCAN+rVV10": 0.17, "optB88-vdW": 0.15, "RPBE": 0.34, "range": "0.19 eV, 89% of their mean size (0.04 eV without RPBE)", "signs": "agree"}, "in_rev-vdW-DF2": {"bonded": "N to 1 Mo", "bonded_on_the_clean_face": "N to 1 Mo", "bonds_to_the_slab_Å": {"N1–Mo(s)": [2.3]}, "own_bonds_Å": {"N1–H2": 1.02, "N1–H3": 1.02, "N1–H4": 1.02}, "bader_charge_e": 0.09, "bader_charges_e": {"N1": -1.06, "H2": 0.38, "H3": 0.38, "H4": 0.38}, "work_function_eV": {"the_layer_alone": 4.61, "with_it": 4.14}, "wavenumbers_cm-1": "110 155 172 319 550 577 1166 1564 1576 3319 3433 3435", "to_the_nearest_spectators_Å": ["N1–Cl(l) 3.18", "N1–Cl(l) 3.23", "N1–Cl(l) 3.27"], "structure_Å": "N1 0.00 0.00 2.24; H2 -0.81 -0.49 2.63; H3 0.03 0.95 2.63; H4 0.84 -0.50 2.56; Mo(s) -0.09 0.05 -0.06; Cl(l) -2.50 1.93 1.85; Cl(l) 2.72 1.69 1.88; Cl(l) -0.66 -3.18 1.90"}, "run_times": ["a search for a fragment's layers with the learned potential PET-MAD (80 atoms): 1,005 s on 16 vCPUs (AMD EPYC).", "anneals by molecular dynamics, and relaxations with a learned potential, and not DFT (70 atoms): 75 s on one shared H100.", "relaxations with a learned potential, and not DFT, 2 runs (70 to 74 atoms): 1 s each on one shared H100.", "rev-vdW-DF2 relaxation of a slab in our DFT code, 8 runs (70 to 74 atoms): 36 to 141 s each on 16 vCPUs (AMD EPYC).", "rev-vdW-DF2 single point on a slab in our DFT code, with a search for lower electronic states, 3 runs (70 to 74 atoms): 20 to 242 s each on 16 vCPUs (AMD EPYC).", "a search for a fragment's poses with the learned potential PET-MAD (68 atoms): 48 s on 16 vCPUs (AMD EPYC).", "a search for a fragment's poses among spectators with the learned potential PET-MAD (74 atoms): 112 s on 16 vCPUs (AMD EPYC).", "r²SCAN+rVV10 single point on a slab in our DFT code, with a search for lower electronic states, 2 runs (70 to 74 atoms): 107 to 116 s each on 16 vCPUs (AMD EPYC).", "optB88-vdW single point on a slab in our DFT code, with a search for lower electronic states, 2 runs (70 to 74 atoms): 40 to 48 s each on 16 vCPUs (AMD EPYC).", "RPBE single point on a slab in our DFT code, with a search for lower electronic states, 2 runs (70 to 74 atoms): 29 to 35 s each on 16 vCPUs (AMD EPYC).", "rev-vdW-DF2 force constants of an adsorbate by finite differences in our DFT code (74 atoms): 352 s on 16 vCPUs (AMD EPYC)."]}